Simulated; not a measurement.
{"formula": "CuBr", "space_group": "P4/nmm", "property": "Bader charges", "method": {"name": "r²SCAN+rVV10, with Bader's analysis of the density", "program": "our DFT code", "known_error": "In our tests on over 100 crystals, our DFT code's and VASP's mean charges of an element differed by 0.01 e in the median, and by about 0.3 e at most, in perchlorates, where our DFT code's match a calculation with all the electrons."}, "notes": ["A Bader charge is not an oxidation state: in a salt it's usually smaller, and in an alloy it also counts how the atoms share the space.", "Our own script averages the atoms' charges, and gives any maximum of the density on a bond between two like atoms of a non-metal or metalloid to those atoms.", "The remaining notes are on the crystal's structure and ground state.", "Another structure of this formula, one from Alexandria in space group I4/m, lies 29 meV per atom below the crystal.", "r²SCAN binds monovalent Cu in halides too weakly against divalent Cu and the metal, by 0.3 to 0.5 eV for each Cu atom in our tests against measurement. So it makes the real CuCl, CuBr and CuI unstable, and halides with less Cu too stable.", "r²SCAN+rVV10 puts Cu's and Ag's filled d levels too high, so such a compound's gap is typically 1 to 2 eV too narrow, and can close."], "structure": {"origin_choice": 2, "cell": {"a": 3.821, "c": 5.845}, "sites": [["Cu", "2a", 0.75, 0.25, 0], ["Br", "2c", 0.25, 0.25, 0.2744]], "relaxed_in": "r²SCAN+rVV10", "starting_structure": "a calculated one from the Materials Project"}, "values": {"mean_charges_e": {"Cu": 0.48, "Br": -0.48}, "mean_basin_volumes_Å3": {"Cu": 13.3, "Br": 29.3}}, "ground_state": {"method": "r²SCAN+rVV10", "program": "our DFT code", "energy_above_hull_meV_per_atom": 50, "magnetic_order": "none"}, "run_times": {"this_property": ["Our DFT code, r²SCAN+rVV10 single point with Bader charges (4 atoms, 490 k-points): 7 s on 4 vCPUs (AMD EPYC)."]}}